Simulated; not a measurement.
{"formula": "ZrNb2Ir", "space_group": "F-43m", "property": "Bader charges", "method": {"name": "r²SCAN, with Bader's analysis of the density", "program": "our DFT code", "known_error": "In our tests on over 100 crystals, our DFT code's and VASP's mean charges of an element differed by 0.01 e in the median, and by about 0.3 e at most, in perchlorates, where our DFT code's match a calculation with all the electrons."}, "notes": ["Sites are numbered by element in the order of the structure's list, and are given only where an element's atoms differ by 0.05 e or more.", "A Bader charge is not an oxidation state: in a salt it's usually smaller, and in an alloy it also counts how the atoms share the space.", "Our own script averages the atoms' charges, and gives any maximum of the density on a bond between two like atoms of a non-metal or metalloid to those atoms.", "Electrons between the atoms, as in an electride, count as an atom's unless the density has a maximum there.", "The values leave out spin–orbit coupling."], "values": {"mean_charges_e": {"Zr": 1.34, "Nb": 0.4, "Ir": -2.15}, "charges_of_unlike_sites_e": {"Nb1": 0.76, "Nb2": 0.04}, "mean_basin_volumes_Å3": {"Zr": 13.3, "Nb": 16.3, "Ir": 24.1}}, "structure": {"cell": {"a": 6.542}, "sites": [["Zr", "4a", 0, 0, 0], ["Nb", "4b", 0.5, 0.5, 0.5], ["Nb", "4c", 0.25, 0.25, 0.25], ["Ir", "4d", 0.75, 0.75, 0.75]], "relaxed_in": "r²SCAN", "starting_structure": "a calculated one from the Open Quantum Materials Database"}, "ground_state": {"method": "r²SCAN", "program": "our DFT code", "energy_above_hull_meV_per_atom": 108, "magnetic_order": "none"}, "run_times": {"this_property": ["Our DFT code, r²SCAN single point with Bader charges (4 atoms, 15×15×15 k-mesh): 19 s on 4 vCPUs (Intel Xeon)."]}}